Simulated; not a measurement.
{"formula": "RbLi2ScBr6", "space_group": "R-3", "property": "band gap", "method": {"name": "HSE06, without phonons or spin–orbit coupling, but for the values that name the coupling", "program": "dft"}, "notes": ["The change that spin–orbit coupling makes to the gap is from HSE06 made self-consistent with it.", "Coordinates of k are in the reciprocal axes of the conventional cell."], "structure": {"cell": {"a": 6.721, "c": 24.18}, "sites": [["Rb", "3a", 0, 0, 0], ["Li", "6c", 0, 0, 0.169], ["Sc", "3b", 0, 0, 0.5], ["Br", "18f", 0.0037, 0.3258, 0.4376]], "relaxed_in": "r²SCAN+rVV10", "starting_structure": "a calculated one from the Alexandria database"}, "values": {"band_gap_eV": 4.66, "gap_type": "indirect", "valence_top_at": "Γ", "conduction_bottom_at": "zone-boundary point k = (0, 0.5, 1)", "least_direct_gap_eV": 4.74, "least_direct_gap_at": "Γ", "band_gap_with_spin_orbit_eV": 4.47, "least_direct_gap_with_spin_orbit_eV": 4.55}, "ground_state": {"method": "r²SCAN+rVV10", "program": "dft", "energy_above_hull_meV_per_atom": 21, "band_gap_eV": 3.68, "magnetic_order": "none"}, "notes_on_the_results": {"on_the_method": {"known_error": "In our tests on ten ionic halides to which it gave 4 to 6 eV, HSE06 was 1.1 to 2.6 eV narrower than the measured band gap."}}, "run_times": {"this_property": ["HSE06 single point with band energies (10 atoms, 25 k-points, bands at 6 k-points): 19 s on 16 vCPUs (Intel Xeon).", "r²SCAN+SOC single point with band energies (10 atoms, 25 k-points, with a search for the band edges over many further k-points): 8 s on 16 vCPUs (Intel Xeon).", "HSE06+SOC single point with band energies (10 atoms, 25 k-points, bands at 1 k-point): 42 s on 16 vCPUs (Intel Xeon).", "r²SCAN single point, 2 runs (10 atoms): 4 s (32 k-points) and 9 s (196 k-points) on 4 vCPUs (AMD EPYC).", "r²SCAN single point with band energies, 2 runs (10 atoms, 32 k-points): 7 s (bands at 25 k-points) and 9 s (bands at 51 k-points) on 4 vCPUs (AMD EPYC).", "Together these used 20 vCPU-minutes."]}}